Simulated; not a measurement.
{"material": "amorphous Si₀.₉Mg₀.₁O₁.₉ on SiGe₃", "family": "amorphous insulators on silicon, germanium and other cubic channels", "design": {"channel": "SiGe3", "host": "Si", "guest": "Mg", "share": 0.1, "nitrogen": 0}, "what": "one periodic stack of amorphous Si₀.₉Mg₀.₁O₁.₉ and SiGe₃(001), with two interfaces", "formula": "Mg5Ge64O107Si67", "method": "A stack is periodic, with two abrupt interfaces on SiGe₃(001), and has no native oxide, interlayer, hydrogen or fixed charge. The insulator has just enough extra anions to take the electrons of the faces' cut bonds. The channel is an unstrained, ordered cell of eight atoms, and not a random alloy. The insulator was melted and quenched between the faces by the learned potential PET-MAD, with every mass set to 25 u, under restraints that keep the channel whole, its back bonds free of anions, the anions apart and the film unpolarised. Then r²SCAN relaxed it for up to about eight steps at one k-point, with the channel's inner planes held, and lined up the two sides by the potentials at their atoms. The insulator's edges are medians over 6 cells of the glass alone, which PET-MAD quenched and r²SCAN relaxed. They are from PBE0 with 1/ε∞ of exact exchange, in one snapshot of PET-MAD's zero-point and 300 K vibrations. The channel's edges are HSE06's at r²SCAN's lattice, with the valence edge raised as spin–orbit coupling raises r²SCAN's. The code is our DFT code, but for the channel's lattice and spin–orbit shift and the glass's ε∞, which are VASP's.", "check_against_measurements": {"summary": "This method failed its check, against internal photoemission from one group on 12 channels and photoemission from seven groups on silicon. Between channels, a change in the insulator's conduction edge over the channel's valence edge was 0.68 eV off (root mean square), where 0.5 was allowed and predicting no change gives 0.70. A change of insulator was 0.69 eV off for electrons, against 0.64, and 0.87 for holes, against 0.92. Without silica, both were about twice as far off as predicting no change. Against internal photoemission, the conduction edges of insulators other than silica lay 0.5 eV too low on silicon, on average, and 0.5 eV too high on germanium. Barriers for holes were 0.7 eV too high on average, and Al₂O₃'s and HfO₂'s on silicon 0.9 to 2.3 eV too high. Nine of the alloy channels weren't compared, SiGe among them. The channel's gap, which the barrier for electrons subtracts, is unchecked, as are the density, the permittivity and the bonds.", "properties": {}}, "caveats": ["The potential feels no long-range field, and it sets where the ions near the interface end up, and so the interface's dipole. Melting eight pairs again in r²SCAN moved their mean barriers by up to 0.7 eV, and the standard errors leave that out.", "A stack has a gap if r²SCAN gives it over 0.3 eV at its one k-point. The others are averaged in, and the mean is unsound if they are the majority.", "By our own rule, a cell is partly crystallised if its cations' strongest Bragg peak is over half a perfect crystal's. Glassy ones have 0.15 to 0.4 of it, and some lie between.", "The hybrid's gaps of these glasses can miss those of real films by about 2 eV either way. Silica's is 9.9 eV against a measured 8.9 (Afanas'ev and Stesmans, 2000)."], "this_stack": {"electron_barrier_ev": 3.333, "hole_barrier_ev": 4.72, "r2scan_gap_at_one_k_point_ev": 0.627}, "mean_of_all_stacks": {"electron_barrier_ev": 3.757, "hole_barrier_ev": 4.295, "percent_with_a_gap": 50.0}, "partly_crystallised": false, "strongest_bragg_peak_of_the_cations": 0.189, "mean_atom_of_the_channel_faces": {"bonds_to_insulator_anions": 2.0, "bonds_to_insulator_cations": 0.0, "bonds_along_the_face": 0.0, "share_with_under_four_bonds": 0.125}, "largest_force_left_ev_angstrom": 0.078, "quench_ps": 14.1, "structure_from_learned_potential": {"lattice_angstrom": [[11.229, 0.0, 0.0], [0.0, 11.229, 0.0], [0.0, 0.0, 32.201]], "sites_fractional": [["Ge", 0.9965, 0.9922, 0.4234], ["Ge", 0.2804, 0.2847, 0.4354], ["Ge", 0.9791, 0.4686, 0.4308], ["Ge", 0.2584, 0.7772, 0.4365], ["Ge", 0.4744, 0.9833, 0.4348], ["Ge", 0.7587, 0.2636, 0.427], ["Ge", 0.5066, 0.4905, 0.4373], ["Ge", 0.7781, 0.8038, 0.4394], ["Ge", 0.369, 0.1271, 0.3921], ["Ge", 0.3765, 0.6282, 0.3972], ["Ge", 0.8698, 0.1237, 0.3857], ["Ge", 0.8674, 0.6308, 0.3972], ["Si", 0.1341, 0.3798, 0.3903], ["Si", 0.1326, 0.8744, 0.3861], ["Si", 0.6255, 0.3832, 0.3876], ["Si", 0.627, 0.885, 0.3927], ["Si", 0.2513, 0.0033, 0.3474], ["Si", 0.2547, 0.5058, 0.3501], ["Si", 0.745, 0.9982, 0.3469], ["Si", 0.7517, 0.5066, 0.3491], ["Ge", 0.0062, 0.2532, 0.3483], ["Ge", 0.9988, 0.7461, 0.3498], ["Ge", 0.5004, 0.25, 0.349], ["Ge", 0.5035, 0.7514, 0.3515], ["Ge", 0.1264, 0.1236, 0.3051], ["Ge", 0.3736, 0.3764, 0.3051], ["Ge", 0.1264, 0.6236, 0.3051], ["Ge", 0.3736, 0.8764, 0.3051], ["Ge", 0.6264, 0.1236, 0.3051], ["Ge", 0.8736, 0.3764, 0.3051], ["Ge", 0.6264, 0.6236, 0.3051], ["Ge", 0.8736, 0.8764, 0.3051], ["Ge", 0.0014, 0.9986, 0.2606], ["Ge", 0.2486, 0.2514, 0.2606], ["Ge", 0.0014, 0.4986, 0.2606], ["Ge", 0.2486, 0.7514, 0.2606], ["Ge", 0.5014, 0.9986, 0.2606], ["Ge", 0.7486, 0.2514, 0.2606], ["Ge", 0.5014, 0.4986, 0.2606], ["Ge", 0.7486, 0.7514, 0.2606], ["Ge", 0.3736, 0.1236, 0.217], ["Ge", 0.3736, 0.6236, 0.217], ["Ge", 0.8736, 0.1236, 0.217], ["Ge", 0.8736, 0.6236, 0.217], ["Si", 0.1264, 0.3764, 0.217], ["Si", 0.1264, 0.8764, 0.217], ["Si", 0.6264, 0.3764, 0.217], ["Si", 0.6264, 0.8764, 0.217], ["Si", 0.2486, 0.9986, 0.1744], ["Si", 0.2486, 0.4986, 0.1744], ["Si", 0.7486, 0.9986, 0.1744], ["Si", 0.7486, 0.4986, 0.1744], ["Ge", 0.0014, 0.2514, 0.1744], ["Ge", 0.0014, 0.7514, 0.1744], ["Ge", 0.5014, 0.2514, 0.1744], ["Ge", 0.5014, 0.7514, 0.1744], ["Ge", 0.1264, 0.1236, 0.1308], ["Ge", 0.3736, 0.3764, 0.1308], ["Ge", 0.1264, 0.6236, 0.1308], ["Ge", 0.3736, 0.8764, 0.1308], ["Ge", 0.6264, 0.1236, 0.1308], ["Ge", 0.8736, 0.3764, 0.1308], ["Ge", 0.6264, 0.6236, 0.1308], ["Ge", 0.8736, 0.8764, 0.1308], ["Ge", 0.0108, 0.9972, 0.0844], ["Ge", 0.255, 0.2452, 0.087], ["Ge", 0.9964, 0.5033, 0.0835], ["Ge", 0.2487, 0.7462, 0.084], ["Ge", 0.4975, 0.0081, 0.0858], ["Ge", 0.7552, 0.245, 0.087], ["Ge", 0.4967, 0.5028, 0.0867], ["Ge", 0.7531, 0.7443, 0.0852], ["Ge", 0.3495, 0.1035, 0.0386], ["Ge", 0.3736, 0.6199, 0.0379], ["Ge", 0.8865, 0.1251, 0.0407], ["Ge", 0.8496, 0.6, 0.0354], ["Si", 0.139, 0.3804, 0.0458], ["Si", 0.1256, 0.8665, 0.0383], ["Si", 0.6172, 0.3642, 0.0508], ["Si", 0.6437, 0.8936, 0.0477], ["Si", 0.2666, 0.8974, 0.984], ["Si", 0.2765, 0.4605, 0.9972], ["Si", 0.7795, 0.9885, 0.9984], ["Si", 0.7092, 0.4464, 0.994], ["Ge", 0.0105, 0.2707, 0.0016], ["Ge", 0.9639, 0.7597, 0.0009], ["Ge", 0.4799, 0.2565, 0.0065], ["Ge", 0.5063, 0.7774, 0.0099], ["O", 0.2656, 0.6579, 0.8836], ["Si", 0.8094, 0.5885, 0.7858], ["O", 0.62, 0.3052, 0.8263], ["O", 0.7318, 0.888, 0.5716], ["O", 0.7389, 0.4825, 0.7667], ["O", 0.8336, 0.6632, 0.6323], ["Si", 0.5571, 0.782, 0.9128], ["Si", 0.1661, 0.6432, 0.8467], ["O", 0.9137, 0.577, 0.6999], ["O", 0.1221, 0.6406, 0.725], ["O", 0.6069, 0.4432, 0.5552], ["O", 0.4532, 0.2681, 0.7417], ["O", 0.7175, 0.2308, 0.8982], ["O", 0.1865, 0.3668, 0.6127], ["O", 0.9588, 0.8533, 0.9007], ["Si", 0.0883, 0.2853, 0.7478], ["Si", 0.8696, 0.1528, 0.7357], ["O", 0.8101, 0.5056, 0.5181], ["Si", 0.4829, 0.332, 0.6965], ["O", 0.1726, 0.9415, 0.7642], ["O", 0.2303, 0.2387, 0.4847], ["O", 0.037, 0.6469, 0.871], ["O", 0.8933, 0.025, 0.7623], ["O", 0.1329, 0.8264, 0.5514], ["Si", 0.7452, 0.0328, 0.5792], ["Si", 0.2815, 0.4145, 0.8511], ["O", 0.3357, 0.7764, 0.7533], ["Si", 0.0134, 0.1199, 0.5772], ["Si", 0.6329, 0.7651, 0.7721], ["O", 0.4081, 0.6326, 0.6946], ["O", 0.6464, 0.8805, 0.8934], ["O", 0.7151, 0.8148, 0.489], ["O", 0.3415, 0.5339, 0.6073], ["O", 0.8766, 0.3549, 0.4426], ["Si", 0.9538, 0.5185, 0.5234], ["O", 0.0147, 0.6908, 0.954], ["O", 0.9028, 0.1438, 0.8344], ["Si", 0.3922, 0.0291, 0.834], ["O", 0.3874, 0.4683, 0.531], ["O", 0.3277, 0.3354, 0.8111], ["O", 0.5174, 0.7808, 0.611], ["Si", 0.0439, 0.3728, 0.6026], ["Si", 0.3564, 0.7661, 0.704], ["O", 0.9532, 0.5713, 0.7795], ["O", 0.1877, 0.8684, 0.8836], ["O", 0.1906, 0.5917, 0.5451], ["O", 0.5353, 0.0205, 0.841], ["O", 0.6968, 0.0953, 0.6219], ["Si", 0.6706, 0.5399, 0.5247], ["O", 0.7705, 0.3239, 0.9721], ["O", 0.2256, 0.0228, 0.5191], ["O", 0.5286, 0.8657, 0.5349], ["Si", 0.96, 0.7087, 0.9081], ["O", 0.0096, 0.1796, 0.7233], ["O", 0.334, 0.9138, 0.5808], ["Si", 0.1589, 0.3389, 0.9276], ["Si", 0.4411, 0.8173, 0.5726], ["O", 0.3844, 0.701, 0.5492], ["O", 0.6831, 0.4583, 0.8864], ["Si", 0.6019, 0.1562, 0.5041], ["Si", 0.3273, 0.5746, 0.5588], ["O", 0.3934, 0.3805, 0.9868], ["Si", 0.1036, 0.7358, 0.6863], ["O", 0.6666, 0.6698, 0.5481], ["O", 0.0017, 0.2354, 0.6066], ["Mg", 0.5169, 0.4789, 0.9168], ["Si", 0.0169, 0.5478, 0.7351], ["O", 0.5273, 0.058, 0.4786], ["O", 0.0648, 0.4132, 0.7273], ["O", 0.4016, 0.8963, 0.0011], ["O", 0.9044, 0.8924, 0.4513], ["O", 0.6048, 0.8005, 0.8194], ["O", 0.7027, 0.8608, 0.6708], ["O", 0.0676, 0.6579, 0.6454], ["O", 0.619, 0.8851, 0.7457], ["O", 0.422, 0.821, 0.9014], ["Si", 0.1469, 0.1273, 0.498], ["O", 0.702, 0.2149, 0.4745], ["Si", 0.5894, 0.9075, 0.6965], ["O", 0.3719, 0.8756, 0.4542], ["O", 0.1195, 0.0287, 0.5914], ["O", 0.0395, 0.2948, 0.7953], ["O", 0.1676, 0.3573, 0.8781], ["O", 0.5093, 0.2574, 0.52], ["Si", 0.4817, 0.3702, 0.5492], ["O", 0.5775, 0.7643, 0.9611], ["O", 0.5395, 0.4515, 0.7177], ["O", 0.3909, 0.4405, 0.8805], ["Si", 0.8909, 0.0132, 0.815], ["O", 0.9827, 0.6606, 0.5292], ["O", 0.1717, 0.744, 0.8114], ["O", 0.0853, 0.0822, 0.4555], ["O", 0.2532, 0.7754, 0.9558], ["O", 0.5741, 0.0498, 0.6908], ["O", 0.0067, 0.9429, 0.831], ["O", 0.7653, 0.9605, 0.8281], ["O", 0.371, 0.1139, 0.7942], ["O", 0.5908, 0.2657, 0.6719], ["Si", 0.906, 0.271, 0.8118], ["O", 0.5563, 0.2307, 0.9577], ["O", 0.2401, 0.2209, 0.9357], ["Si", 0.2509, 0.8439, 0.7865], ["Si", 0.7237, 0.5977, 0.8795], ["Si", 0.941, 0.5857, 0.6484], ["Mg", 0.6132, 0.3759, 0.7731], ["Si", 0.6616, 0.8118, 0.5352], ["O", 0.9667, 0.4494, 0.6353], ["O", 0.2236, 0.2416, 0.7455], ["Si", 0.3262, 0.3951, 0.6208], ["O", 0.6003, 0.5391, 0.4796], ["O", 0.4199, 0.3209, 0.5916], ["O", 0.7388, 0.0811, 0.9614], ["O", 0.5511, 0.6539, 0.7581], ["O", 0.0277, 0.3032, 0.9475], ["Si", 0.3423, 0.2403, 0.7746], ["O", 0.826, 0.6517, 0.9091], ["Si", 0.6366, 0.9205, 0.8452], ["O", 0.8245, 0.2508, 0.7687], ["O", 0.0292, 0.4874, 0.4816], ["O", 0.6721, 0.0977, 0.5425], ["O", 0.2331, 0.7955, 0.6792], ["Si", 0.5408, 0.5977, 0.711], ["Si", 0.2311, 0.0931, 0.9128], ["O", 0.3418, 0.9009, 0.821], ["O", 0.7727, 0.7191, 0.7627], ["Si", 0.697, 0.2152, 0.9477], ["O", 0.8652, 0.8807, 0.9832], ["O", 0.8864, 0.0546, 0.5764], ["O", 0.3687, 0.3614, 0.668], ["O", 0.046, 0.1677, 0.5308], ["O", 0.2595, 0.003, 0.9504], ["O", 0.3258, 0.0835, 0.8749], ["Mg", 0.6688, 0.7272, 0.6286], ["O", 0.7876, 0.1459, 0.6957], ["O", 0.9955, 0.8265, 0.6979], ["Si", 0.1209, 0.7051, 0.5253], ["O", 0.846, 0.3617, 0.8434], ["Mg", 0.043, 0.9608, 0.7308], ["O", 0.1671, 0.729, 0.4778], ["Si", 0.0601, 0.9335, 0.8784], ["Si", 0.6634, 0.139, 0.6682], ["Si", 0.2836, 0.7821, 0.9065], ["O", 0.2042, 0.4576, 0.9529], ["Si", 0.2057, 0.9467, 0.5619], ["O", 0.0056, 0.4289, 0.5582], ["Mg", 0.8085, 0.7354, 0.6962], ["O", 0.2069, 0.519, 0.8264], ["O", 0.6165, 0.5108, 0.9651], ["O", 0.6482, 0.6382, 0.683], ["O", 0.0942, 0.0654, 0.8964], ["Si", 0.7113, 0.3318, 0.862], ["O", 0.7727, 0.6174, 0.8335], ["O", 0.3999, 0.379, 0.45], ["O", 0.5917, 0.6534, 0.8909], ["O", 0.4565, 0.8587, 0.6888]]}, "structure_after_r2scan": {"lattice_angstrom": [[11.229, 0.0, 0.0], [0.0, 11.229, 0.0], [0.0, 0.0, 32.201]], "sites_fractional": [["Ge", 0.9933, 0.9886, 0.4231], ["Ge", 0.2783, 0.2833, 0.4361], ["Ge", 0.9782, 0.4674, 0.4306], ["Ge", 0.259, 0.7769, 0.4362], ["Ge", 0.4745, 0.9809, 0.4344], ["Ge", 0.7586, 0.2641, 0.4277], ["Ge", 0.504, 0.4859, 0.4369], ["Ge", 0.7784, 0.8007, 0.4386], ["Ge", 0.3678, 0.126, 0.3929], ["Ge", 0.3753, 0.6262, 0.3978], ["Ge", 0.8665, 0.1215, 0.3865], ["Ge", 0.8673, 0.629, 0.3974], ["Si", 0.1335, 0.3795, 0.3909], ["Si", 0.1322, 0.8741, 0.3865], ["Si", 0.6262, 0.3818, 0.388], ["Si", 0.6268, 0.8829, 0.3929], ["Si", 0.251, 0.003, 0.3472], ["Si", 0.2537, 0.5044, 0.3497], ["Si", 0.7437, 0.9972, 0.3465], ["Si", 0.7512, 0.5058, 0.3488], ["Ge", 0.0049, 0.2518, 0.3487], ["Ge", 0.9985, 0.7456, 0.3494], ["Ge", 0.4998, 0.2493, 0.349], ["Ge", 0.5028, 0.7498, 0.3512], ["Ge", 0.1264, 0.1236, 0.3051], ["Ge", 0.3736, 0.3764, 0.3051], ["Ge", 0.1264, 0.6236, 0.3051], ["Ge", 0.3736, 0.8764, 0.3051], ["Ge", 0.6264, 0.1236, 0.3051], ["Ge", 0.8736, 0.3764, 0.3051], ["Ge", 0.6264, 0.6236, 0.3051], ["Ge", 0.8736, 0.8764, 0.3051], ["Ge", 0.0014, 0.9986, 0.2606], ["Ge", 0.2486, 0.2514, 0.2606], ["Ge", 0.0014, 0.4986, 0.2606], ["Ge", 0.2486, 0.7514, 0.2606], ["Ge", 0.5014, 0.9986, 0.2606], ["Ge", 0.7486, 0.2514, 0.2606], ["Ge", 0.5014, 0.4986, 0.2606], ["Ge", 0.7486, 0.7514, 0.2606], ["Ge", 0.3736, 0.1236, 0.217], ["Ge", 0.3736, 0.6236, 0.217], ["Ge", 0.8736, 0.1236, 0.217], ["Ge", 0.8736, 0.6236, 0.217], ["Si", 0.1264, 0.3764, 0.217], ["Si", 0.1264, 0.8764, 0.217], ["Si", 0.6264, 0.3764, 0.217], ["Si", 0.6264, 0.8764, 0.217], ["Si", 0.2486, 0.9986, 0.1744], ["Si", 0.2486, 0.4986, 0.1744], ["Si", 0.7486, 0.9986, 0.1744], ["Si", 0.7486, 0.4986, 0.1744], ["Ge", 0.0014, 0.2514, 0.1744], ["Ge", 0.0014, 0.7514, 0.1744], ["Ge", 0.5014, 0.2514, 0.1744], ["Ge", 0.5014, 0.7514, 0.1744], ["Ge", 0.1264, 0.1236, 0.1308], ["Ge", 0.3736, 0.3764, 0.1308], ["Ge", 0.1264, 0.6236, 0.1308], ["Ge", 0.3736, 0.8764, 0.1308], ["Ge", 0.6264, 0.1236, 0.1308], ["Ge", 0.8736, 0.3764, 0.1308], ["Ge", 0.6264, 0.6236, 0.1308], ["Ge", 0.8736, 0.8764, 0.1308], ["Ge", 0.0107, 0.997, 0.0848], ["Ge", 0.2541, 0.2461, 0.0876], ["Ge", 0.9917, 0.5056, 0.0842], ["Ge", 0.2486, 0.746, 0.084], ["Ge", 0.496, 0.0074, 0.0859], ["Ge", 0.7541, 0.2471, 0.088], ["Ge", 0.4962, 0.5024, 0.0871], ["Ge", 0.7515, 0.7451, 0.0851], ["Ge", 0.3416, 0.0987, 0.0396], ["Ge", 0.3735, 0.6188, 0.0374], ["Ge", 0.8824, 0.1246, 0.042], ["Ge", 0.8445, 0.599, 0.0343], ["Si", 0.1361, 0.3826, 0.0478], ["Si", 0.1236, 0.8658, 0.0385], ["Si", 0.6132, 0.3609, 0.0511], ["Si", 0.6401, 0.8924, 0.0471], ["Si", 0.2623, 0.897, 0.9844], ["Si", 0.2746, 0.4569, 0.9994], ["Si", 0.7779, 0.9887, 0.9993], ["Si", 0.7009, 0.4433, 0.9942], ["Ge", 0.0107, 0.2682, 0.0037], ["Ge", 0.962, 0.7581, 0.0017], ["Ge", 0.4755, 0.2483, 0.0095], ["Ge", 0.5033, 0.777, 0.0091], ["O", 0.2535, 0.6552, 0.884], ["Si", 0.8038, 0.5879, 0.7853], ["O", 0.6133, 0.3027, 0.8264], ["O", 0.7275, 0.8836, 0.5709], ["O", 0.7338, 0.4794, 0.768], ["O", 0.8259, 0.6578, 0.6314], ["Si", 0.5492, 0.7809, 0.9115], ["Si", 0.1557, 0.6415, 0.8465], ["O", 0.9061, 0.5739, 0.6988], ["O", 0.1144, 0.6393, 0.7234], ["O", 0.6038, 0.4379, 0.5551], ["O", 0.4437, 0.2688, 0.7421], ["O", 0.7082, 0.2321, 0.8993], ["O", 0.1803, 0.365, 0.613], ["O", 0.9495, 0.8539, 0.9002], ["Si", 0.0784, 0.284, 0.747], ["Si", 0.8596, 0.1506, 0.7346], ["O", 0.8068, 0.5047, 0.5182], ["Si", 0.4748, 0.3292, 0.6962], ["O", 0.1612, 0.937, 0.763], ["O", 0.2247, 0.2387, 0.4854], ["O", 0.0265, 0.6459, 0.8705], ["O", 0.8857, 0.0225, 0.7611], ["O", 0.1307, 0.8231, 0.5518], ["Si", 0.7427, 0.0281, 0.5785], ["Si", 0.2725, 0.4139, 0.8509], ["O", 0.3233, 0.7703, 0.7518], ["Si", 0.0097, 0.1156, 0.5765], ["Si", 0.625, 0.7617, 0.7703], ["O", 0.3994, 0.6261, 0.6939], ["O", 0.6373, 0.8791, 0.8915], ["O", 0.7165, 0.8029, 0.4888], ["O", 0.3361, 0.5321, 0.6075], ["O", 0.8807, 0.35, 0.4432], ["Si", 0.9506, 0.5177, 0.5228], ["O", 0.0088, 0.6918, 0.9535], ["O", 0.8921, 0.1396, 0.8337], ["Si", 0.3827, 0.0249, 0.8323], ["O", 0.3837, 0.4642, 0.5318], ["O", 0.3154, 0.3311, 0.8116], ["O", 0.5126, 0.7867, 0.6106], ["Si", 0.0382, 0.3692, 0.6019], ["Si", 0.3476, 0.7598, 0.7026], ["O", 0.9475, 0.5727, 0.7784], ["O", 0.1782, 0.8655, 0.8838], ["O", 0.1876, 0.5898, 0.5449], ["O", 0.5262, 0.0162, 0.8384], ["O", 0.6893, 0.0905, 0.6209], ["Si", 0.6665, 0.5357, 0.5245], ["O", 0.7655, 0.3217, 0.973], ["O", 0.2176, 0.0197, 0.5169], ["O", 0.5269, 0.8607, 0.5331], ["Si", 0.9519, 0.7093, 0.9079], ["O", 0.9982, 0.1812, 0.7221], ["O", 0.3323, 0.9151, 0.5782], ["Si", 0.1579, 0.3376, 0.9286], ["Si", 0.4384, 0.8172, 0.571], ["O", 0.3827, 0.6977, 0.5498], ["O", 0.6779, 0.4586, 0.8853], ["Si", 0.6018, 0.1554, 0.5039], ["Si", 0.3237, 0.5719, 0.5587], ["O", 0.388, 0.3724, 0.9909], ["Si", 0.0962, 0.7315, 0.6838], ["O", 0.6607, 0.6648, 0.5493], ["O", 0.9978, 0.2316, 0.6058], ["Mg", 0.5127, 0.4831, 0.9142], ["Si", 0.0095, 0.5469, 0.7339], ["O", 0.5339, 0.055, 0.4777], ["O", 0.0586, 0.4129, 0.727], ["O", 0.3994, 0.8958, 0.9997], ["O", 0.9042, 0.8885, 0.4524], ["O", 0.5959, 0.7955, 0.8177], ["O", 0.6961, 0.8565, 0.6698], ["O", 0.0599, 0.6513, 0.6437], ["O", 0.6115, 0.8824, 0.7443], ["O", 0.4133, 0.8165, 0.9003], ["Si", 0.1401, 0.1268, 0.4967], ["O", 0.6977, 0.2263, 0.4761], ["Si", 0.5816, 0.9024, 0.6948], ["O", 0.3722, 0.8744, 0.4551], ["O", 0.119, 0.0279, 0.5903], ["O", 0.0285, 0.2923, 0.7944], ["O", 0.1594, 0.3608, 0.8793], ["O", 0.5045, 0.2483, 0.5225], ["Si", 0.478, 0.3653, 0.5495], ["O", 0.5715, 0.7623, 0.9596], ["O", 0.536, 0.4474, 0.7166], ["O", 0.3835, 0.4405, 0.8797], ["Si", 0.8822, 0.0096, 0.8138], ["O", 0.9801, 0.6594, 0.5292], ["O", 0.1614, 0.7416, 0.8109], ["O", 0.0788, 0.0853, 0.4541], ["O", 0.2493, 0.7741, 0.9562], ["O", 0.5641, 0.0444, 0.689], ["O", 0.9981, 0.9402, 0.8302], ["O", 0.7564, 0.956, 0.8259], ["O", 0.3593, 0.1115, 0.7933], ["O", 0.5814, 0.2604, 0.6718], ["Si", 0.8957, 0.2669, 0.811], ["O", 0.5524, 0.222, 0.9607], ["O", 0.238, 0.2183, 0.9341], ["Si", 0.2402, 0.8394, 0.785], ["Si", 0.7188, 0.5978, 0.8787], ["Si", 0.9334, 0.5796, 0.647], ["Mg", 0.6091, 0.3709, 0.7725], ["Si", 0.6593, 0.8058, 0.5341], ["O", 0.9594, 0.4426, 0.6353], ["O", 0.2134, 0.2395, 0.7453], ["Si", 0.32, 0.3934, 0.6207], ["O", 0.5952, 0.5367, 0.48], ["O", 0.4154, 0.3193, 0.5925], ["O", 0.739, 0.0792, 0.9615], ["O", 0.5435, 0.6503, 0.7566], ["O", 0.0282, 0.3, 0.95], ["Si", 0.3318, 0.2389, 0.7743], ["O", 0.8178, 0.652, 0.9096], ["Si", 0.6275, 0.9164, 0.843], ["O", 0.8128, 0.2462, 0.7684], ["O", 0.0277, 0.4872, 0.4816], ["O", 0.6767, 0.0951, 0.5412], ["O", 0.2262, 0.79, 0.6769], ["Si", 0.5334, 0.5934, 0.7095], ["Si", 0.225, 0.0897, 0.9119], ["O", 0.3311, 0.8972, 0.8194], ["O", 0.765, 0.7164, 0.7615], ["Si", 0.6917, 0.2126, 0.9488], ["O", 0.8644, 0.8814, 0.9848], ["O", 0.8847, 0.0467, 0.579], ["O", 0.3601, 0.3602, 0.6684], ["O", 0.0377, 0.1626, 0.5299], ["O", 0.248, 0.001, 0.9503], ["O", 0.3204, 0.0767, 0.8744], ["Mg", 0.6624, 0.7243, 0.6259], ["O", 0.7765, 0.1404, 0.6952], ["O", 0.9878, 0.8218, 0.6953], ["Si", 0.1184, 0.7034, 0.5247], ["O", 0.8396, 0.3572, 0.8436], ["Mg", 0.0316, 0.9537, 0.7295], ["O", 0.1664, 0.729, 0.4778], ["Si", 0.0517, 0.9324, 0.8776], ["Si", 0.6536, 0.134, 0.6668], ["Si", 0.2745, 0.7795, 0.9066], ["O", 0.2048, 0.454, 0.9546], ["Si", 0.2026, 0.9453, 0.5599], ["O", 0.0008, 0.4284, 0.5582], ["Mg", 0.8007, 0.7302, 0.6938], ["O", 0.198, 0.5179, 0.826], ["O", 0.6086, 0.5052, 0.9644], ["O", 0.6394, 0.6358, 0.6813], ["O", 0.0877, 0.0643, 0.8951], ["Si", 0.7045, 0.3299, 0.862], ["O", 0.7711, 0.619, 0.8333], ["O", 0.4023, 0.3713, 0.4513], ["O", 0.5855, 0.6521, 0.8898], ["O", 0.4486, 0.8523, 0.6889]]}, "definitions": "The barrier for holes is the channel's valence edge less the insulator's, and that for electrons is the insulator's conduction edge less the channel's. By our own rule, the glass's valence edge passes over one filled level for every 20 anions, which in oxides usually puts it 0.2 to 0.7 eV under the highest, and with nitrogen can put it further. Its conduction edge passes over up to as many empty levels that are spread over fewer than ten atoms.", "run_times": ["r²SCAN and HSE06 on the channel's crystal in our DFT code (8 atoms): 227 s on 16 vCPUs (AMD EPYC).", "melt, quench and vibrations of the glass with PET-MAD, 6 runs (116 atoms): 1,085 to 1,237 s each on 4 vCPUs (Intel Xeon).", "r²SCAN relaxation of the glass in our DFT code, 6 runs (116 atoms): 180 to 485 s each on 16 vCPUs (AMD EPYC, Intel Xeon).", "levels of the glass in our DFT code, once with HSE06 and twice with dielectric-dependent PBE0, 6 runs (116 atoms): 208 to 313 s each on 16 vCPUs (AMD EPYC).", "melt and quench of the insulator on the channel with PET-MAD, 10 runs (243 atoms): 544 to 1,040 s each on 16 vCPUs (AMD EPYC, Intel Xeon).", "r²SCAN relaxation of the stack in our DFT code, 10 runs (243 atoms): 198 to 669 s each on 16 vCPUs (AMD EPYC, Intel Xeon)."]}